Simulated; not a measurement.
{"formula": "Na4NiI6F", "space_group": "Cm", "property": "effective masses", "method": {"name": "r²SCAN+U+rVV10 without spin–orbit coupling or phonons, as the bare bands' conductivity masses, averaged over each edge's carriers at 300 K", "program": "The DFT code and BoltzTraP2 26.3.1"}, "notes": ["A carrier's mass is the harmonic mean over directions.", "The distance to the next band is the least at one k-point, among the states within 0.1 eV of the edge.", "Spin–orbit coupling on its heavy atoms can change the masses markedly.", "The moments are held in their order, which a real crystal may have lost at 300 K. Another order, even of nearly the same energy, can halve or double a heavy mass.", "Values are capped at 50 mₑ. A heavier mass is only rough, and the interpolation's noise can make it far too light.", "These masses can depend strongly on the U, and with the same U two codes differed by a quarter in one of our tests. Real carriers in such a crystal may hop as small polarons, which are left out.", "The remaining notes are on the crystal's structure and ground state.", "In our tests on five chlorides and bromides, the gap in r²SCAN with a U was up to 1.5 eV too narrow. We have tested no fluoride, whose gap may be several eV too narrow.", "With spin–orbit coupling a gap in r²SCAN+U+rVV10 is usually too narrow, so it needn't be nearer the real one than the gap without.", "r²SCAN+U+rVV10 can choose the wrong magnetic order, or give one to a crystal that really has none."], "caution": "Some of these results are doubtful; see the notes after them.", "structure": {"cell": {"a": 12.165, "b": 10.226, "c": 12.757, "beta": 106.69}, "sites": [["Na", "2a", 0, 0, 0], ["Na", "2a", 0.1349, 0, 0.3608], ["Na", "2a", 0.4065, 0, 0.5207], ["Na", "2a", 0.691, 0, 0.857], ["Na", "4b", 0.2093, 0.1756, 0.6258], ["Na", "4b", 0.2763, 0.3221, 0.096], ["Ni", "2a", 0.3361, 0, 0.9718], ["Ni", "2a", 0.7839, 0, 0.4551], ["I", "2a", 0.2524, 0, 0.164], ["I", "2a", 0.4309, 0, 0.8046], ["I", "2a", 0.6688, 0, 0.6146], ["I", "2a", 0.8788, 0, 0.2877], ["I", "4b", 0.0031, 0.3121, 0.0803], ["I", "4b", 0.1208, 0.3108, 0.3477], ["I", "4b", 0.1791, 0.1864, 0.8706], ["I", "4b", 0.4242, 0.3055, 0.563], ["F", "2a", 0.2296, 0, 0.5318], ["F", "2a", 0.8211, 0, 0.0099]], "relaxed_in": "r²SCAN+U+rVV10 (U = 2.4 eV on Ni)", "starting_structure": "a calculated one, made by putting other elements into a structure from the Materials Project or the Crystallography Open Database and relaxing it with the learned potential PET-OMat"}, "values": {"electron_mass_mₑ": 37, "electron_masses_by_direction_mₑ": {"at 18° from c": 16, "along b": "over 50", "at 18° from the normal to the bc plane": "over 50"}, "electron_density_of_states_mass_mₑ": 8.2, "effective_density_of_conduction_states_at_300_K_per_cm3": 5.9e+20, "distance_to_the_next_conduction_band_of_its_spin_eV": 0.11, "hole_mass_mₑ": 8.3, "hole_masses_by_direction_mₑ": {"at 6° from [101]": 4.5, "at 3° from [10−1]": 12, "along b": 18}, "hole_density_of_states_mass_mₑ": 6.5, "effective_density_of_valence_states_at_300_K_per_cm3": 4.2e+20, "distance_to_the_next_valence_band_of_its_spin_eV": 0.02}, "ground_state": {"method": "r²SCAN+U+rVV10", "program": "dft", "energy_above_hull_meV_per_atom": 150, "magnetic_order": "antiferromagnetic"}, "notes_on_the_results": {"notes": ["Electrons: 16.2 mₑ at 18° from c, 85 along b and 140 at 18° from the normal to the bc plane, with a harmonic mean of 37.2. Their density-of-states mass, with all bands and valleys, is 8.25 mₑ. At the edge's own wavevector, the next band of its spin lies 0.15 eV higher. Among the states within 0.1 eV of the edge, that vertical distance falls to about 0.11 eV.", "The gap of these bands, 0.56 eV, is well under HSE06's, 1.04, but HSE06 can overstate the gaps of such compounds, so either may be the nearer.", "The real crystal may be a metal, without these band edges.", "The magnetic cell is twice as large as the crystal's primitive cell. That folds the bands, so the next band can be the same one, brought from another wavevector.", "The interpolation failed our checks on a uniform k-mesh of 48 points, so these masses are from one of 96, with any finer points near the band edges.", "The remaining notes are on the crystal's structure and ground state.", "The crystal's relaxation began in space group F-43m with 12 atoms in the primitive cell, and didn't keep that symmetry.", "Against the structure on which the magnetic orders were first compared, the lowest one's relaxation shifts atoms by up to 0.62 Å.", "The ground state's band edges weren't searched for again with spin–orbit coupling, so its gap with that may be too wide."], "on_the_method": {"known_error": "We have no test on magnets or on bands as narrow as its electrons' and holes', whose masses depend strongly on the functional and the U, and whose real carriers often hop as small polarons."}}, "run_times": {"this_property": ["r²SCAN+U+rVV10 single point with band energies, 17 runs (48 atoms, 64 k-points, spin-polarised): from 3.9 min (bands at 2 k-points) to 34 min (bands at 160 k-points) on 16 vCPUs, summing to 4.4 h.", "BoltzTraP2, band interpolation and Boltzmann transport, 2 runs (48 atoms, 30 bands): 6 s (65 irreducible k-points) and 8 s (712 irreducible k-points) on 4 vCPUs (AMD EPYC).", "Together these used 70 vCPU-hours."]}}